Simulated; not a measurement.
{"material": "amorphous SiO₂/largely crystalline HfO₂ with an oxide layer of Sn", "family": "dipole layers between amorphous silica and largely crystalline hafnia", "design": {"dopant": "Sn", "codopant": null, "share": 50}, "added_cations_1e14_per_cm2": {"Sn": 7.26}, "method": "Learned potentials made this structure. NEP89 quenched the two films, and PET-MAD relaxed them, and then, with every mass set to 25 u, melted the middle of the stack at 5000 K, held it at 3200 K for 4.5 ps, cooled it to 1400 K in 9 ps and then to 100 K, and relaxed it. r²SCAN at 500 eV (PAW, Γ point, dipole correction) then relaxed it for up to 12 steps, towards 0.12 eV/Å. Atoms tagged 0 stayed where the potentials put them, and those tagged 2 moved as one body. The undoped stacks' and crystalline oxides' values were calculated beforehand in the DFT code, with the same PAW files. A threshold shift is the vacuum step of a blank, which is the same stack with a layer of HfO₂, less this stack's.", "check_against_measurements": "This method missed its check: for six elements, differences between mean shifts were 0.32 V off, where 0.25 was allowed and predicting no change gives 0.44. That supports a large change's direction, and not its size. The other quantities are unchecked. No measured shift was compared for Sn.", "limits": "There is no silicon channel, gate metal or fixed charge, and the layer was put at the interface by hand. The potentials have no explicit long-range electrostatics. PET-MAD's energies favour large dipoles more than r²SCAN's do, so it probably exaggerates differences between layers. The slab's free faces can set its gap. The melt's height is fixed by an assumed volume for each oxide, which the added thickness mostly repeats.", "note": "This is one small glass. Its step scatters from glass to glass by 0.6 to 1.2 V, depending on the layer, so only the mean of many is a prediction. A state's shares are as the DFT code divides it among the atoms, and another division would give other shares.", "zero_of_the_shifts": "The blank only adds HfO₂ to HfO₂, which should shift nothing, yet its vacuum step lies 0.26 ± 0.05 V from that of the stack with no layer, for an unknown cause. So the zero of these shifts is unsure by about that much, and those from the blank were mostly more negative than the measured ones. This layer's mean shift is negative from the blank and positive from the stack with no layer, so the calculation doesn't show which way it moves a threshold.", "threshold_shift_of_all_cells_V": {"mean": -0.005, "standard_error": 0.066, "cells": 121, "mean_from_the_stack_with_no_layer": 0.246}, "left_out_of_the_mean_because": "the gap was under 0.2 eV", "r2SCAN": {"vacuum_step_hafnia_less_silica_eV": -3.72, "slab_gap_eV": 0.033, "highest_filled_state_shares": {"O": 0.94, "Si": 0.04, "Hf": 0.0, "Sn": 0.02}, "lowest_empty_state_shares": {"O": 0.61, "Si": 0.01, "Hf": 0.06, "Sn": 0.32}, "threshold_shift_V": 2.06, "largest_force_left_eV_per_angstrom": 0.11, "dopants": {"Sn": {"effective_coordination_number": 4.96, "oxygen_bond_angstrom": 2.038, "share_of_its_oxygens_on_Si": 0.38, "share_of_its_oxygens_on_Hf": 0.59}}, "Si_O_Si_bridges": 41, "oxygens_on_one_Si": 14, "O_O_bonds": 0}, "structure_from_the_learned_potentials": {"cell_angstrom": [10.5, 10.5, 29.0], "elements": "O O O O O O Si O O O O Si O Si O O O O O O Si Si O O O Si O O Si Si O O Si O O O Si Si O O O Si O Si O Si O O O O O Si Si Si O O Si Si O Si O Si O Si O O O Si O O O Si O Hf Hf O O Hf O Hf Hf O O Hf O O Hf O O O O O Hf Hf Hf O O O O O O Hf O Hf O O O Hf O Hf O Hf Hf Hf O O Hf O O O O O O Hf O O O O O O O O Hf O O O Hf Hf O O Hf Hf O O O O O Sn Sn O O Sn O O O O Sn O Sn O O O Sn O Sn O Sn O", "tags": "011100101001001010101011100101000010110010110100011001110010010011011101122211221122222221111111222122221222111221111121211112221121122121222111111111111111111111111111", "positions_angstrom": [[5.513, 0.102, 5.397], [0.837, 2.362, 13.921], [10.446, 4.745, 13.322], [6.774, 6.215, 9.165], [1.048, 9.253, 6.16], [4.401, 6.578, 8.285], [4.387, 3.585, 9.562], [0.268, 1.223, 5.355], [4.976, 0.522, 12.102], [9.171, 1.807, 7.342], [7.974, 6.078, 5.227], [3.525, 10.261, 12.139], [6.774, 4.021, 6.206], [9.333, 6.546, 7.969], [5.21, 2.447, 10.471], [2.059, 8.61, 8.474], [9.498, 0.805, 9.702], [5.366, 3.629, 8.287], [9.42, 6.989, 9.54], [2.837, 3.448, 8.847], [5.66, 7.343, 9.083], [8.251, 4.642, 6.006], [4.193, 4.728, 10.663], [1.548, 6.716, 12.978], [7.579, 1.234, 11.697], [6.03, 10.327, 8.411], [4.247, 4.987, 6.243], [9.5, 7.048, 12.123], [10.263, 1.562, 8.494], [2.192, 8.59, 10.087], [8.074, 7.434, 7.414], [4.642, 2.486, 5.988], [9.298, 1.867, 5.721], [9.106, 3.44, 5.284], [2.09, 0.347, 16.479], [2.879, 0.58, 5.896], [6.022, 1.196, 11.06], [1.149, 3.963, 14.074], [4.71, 0.629, 7.87], [7.489, 8.835, 5.3], [2.326, 0.572, 12.88], [4.408, 0.924, 6.28], [3.039, 7.358, 10.676], [1.08, 1.514, 12.467], [7.22, 0.104, 7.357], [5.651, 7.354, 15.628], [5.75, 8.758, 8.173], [9.016, 5.047, 7.395], [2.831, 7.26, 6.339], [1.575, 2.39, 11.193], [2.985, 9.924, 10.632], [1.318, 0.357, 6.276], [1.547, 7.996, 7.066], [1.527, 3.45, 9.888], [4.398, 5.951, 12.95], [1.293, 4.889, 10.572], [7.268, 7.373, 5.981], [4.265, 6.544, 6.663], [6.396, 0.165, 9.895], [5.257, 3.793, 6.674], [1.049, 0.831, 7.813], [9.69, 7.978, 10.786], [5.643, 7.14, 6.02], [7.098, 10.354, 5.745], [3.61, 2.301, 18.171], [5.668, 7.983, 10.637], [0.276, 7.023, 7.349], [8.946, 0.408, 11.166], [6.33, 7.764, 14.145], [0.248, 3.004, 9.035], [8.124, 0.929, 5.083], [0.003, 6.39, 13.194], [0.255, 10.298, 18.148], [0.43, 1.882, 23.486], [0.431, 7.137, 23.484], [5.683, 3.035, 23.908], [9.662, 5.324, 17.762], [6.732, 1.599, 15.173], [9.184, 8.287, 23.909], [9.182, 9.722, 22.38], [0.486, 1.05, 19.833], [4.092, 10.282, 18.068], [2.176, 8.284, 23.91], [7.43, 7.138, 23.489], [7.43, 0.633, 21.9], [3.93, 0.633, 21.897], [2.181, 4.471, 22.387], [5.681, 8.286, 23.917], [9.181, 5.844, 23.858], [8.954, 2.115, 16.278], [3.624, 7.831, 18.947], [9.439, 7.931, 16.964], [7.51, 5.704, 19.788], [2.2, 8.98, 17.964], [5.589, 8.673, 18.215], [1.713, 7.859, 16.49], [7.434, 3.359, 22.093], [3.931, 5.884, 21.902], [0.434, 5.876, 21.905], [6.955, 7.724, 16.567], [0.432, 3.35, 22.095], [3.93, 7.135, 23.489], [5.678, 0.595, 23.854], [2.18, 9.72, 22.379], [7.362, 4.208, 18.313], [0.431, 8.6, 22.086], [2.183, 5.842, 23.859], [5.682, 4.475, 22.383], [5.645, 4.684, 20.25], [3.735, 0.928, 19.839], [4.999, 0.678, 14.979], [5.68, 9.723, 22.385], [9.184, 4.473, 22.386], [7.339, 0.609, 19.826], [5.64, 9.889, 20.21], [6.067, 2.077, 17.005], [5.529, 3.381, 18.458], [9.208, 10.098, 20.32], [2.179, 3.032, 23.915], [2.095, 2.086, 20.167], [3.931, 3.358, 22.098], [4.611, 8.311, 16.441], [5.719, 1.923, 19.803], [3.984, 6.04, 19.745], [2.195, 5.14, 20.307], [9.18, 0.592, 23.853], [3.932, 8.606, 22.1], [0.43, 0.626, 21.901], [1.578, 5.575, 17.969], [8.913, 7.14, 19.838], [7.43, 5.885, 21.905], [10.072, 9.866, 15.241], [9.384, 8.73, 18.763], [9.181, 3.034, 23.912], [5.679, 5.844, 23.857], [7.53, 10.304, 15.051], [7.431, 1.889, 23.482], [0.371, 5.911, 19.694], [7.43, 8.606, 22.098], [2.179, 0.59, 23.851], [3.93, 1.885, 23.483], [8.499, 8.637, 15.287], [0.754, 7.832, 19.091], [3.498, 3.196, 15.798], [10.148, 0.792, 12.219], [9.007, 1.905, 19.293], [9.294, 4.614, 20.246], [0.358, 6.432, 16.437], [5.185, 7.695, 12.465], [7.474, 9.69, 18.377], [5.145, 5.809, 15.625], [4.507, 4.419, 14.339], [6.019, 6.996, 19.246], [1.113, 4.532, 15.633], [0.696, 2.566, 17.747], [4.085, 4.787, 18.172], [2.74, 5.677, 11.662], [0.677, 8.603, 10.687], [2.354, 3.853, 17.371], [3.813, 8.94, 13.025], [2.142, 10.063, 20.055], [9.878, 6.93, 14.654], [9.189, 3.363, 17.885], [2.64, 4.21, 13.402], [3.899, 1.178, 16.445], [8.724, 9.281, 11.108], [0.143, 0.881, 16.294], [6.047, 3.226, 14.18]]}, "structure_after_r2SCAN": {"cell_angstrom": [10.5, 10.5, 29.0], "elements": "O O O O O O Si O O O O Si O Si O O O O O O Si Si O O O Si O O Si Si O O Si O O O Si Si O O O Si O Si O Si O O O O O Si Si Si O O Si Si O Si O Si O Si O O O Si O O O Si O Hf Hf O O Hf O Hf Hf O O Hf O O Hf O O O O O Hf Hf Hf O O O O O O Hf O Hf O O O Hf O Hf O Hf Hf Hf O O Hf O O O O O O Hf O O O O O O O O Hf O O O Hf Hf O O Hf Hf O O O O O Sn Sn O O Sn O O O O Sn O Sn O O O Sn O Sn O Sn O", "tags": "011100101001001010101011100101000010110010110100011001110010010011011101122211221122222221111111222122221222111221111121211112221121122121222111111111111111111111111111", "positions_angstrom": [[5.513, 0.102, 5.397], [0.837, 2.323, 13.878], [10.378, 4.622, 13.101], [6.748, 6.223, 9.316], [1.048, 9.253, 6.16], [4.401, 6.578, 8.285], [4.389, 3.597, 9.553], [0.268, 1.223, 5.355], [4.988, 0.502, 12.039], [9.171, 1.807, 7.342], [7.974, 6.078, 5.227], [3.538, 10.261, 12.106], [6.774, 4.021, 6.206], [9.333, 6.546, 7.969], [5.2, 2.478, 10.49], [2.059, 8.61, 8.474], [9.49, 0.794, 9.687], [5.366, 3.629, 8.287], [9.424, 7.019, 9.519], [2.837, 3.448, 8.847], [5.672, 7.339, 9.068], [8.251, 4.642, 6.006], [4.181, 4.739, 10.664], [1.446, 6.63, 12.898], [7.581, 1.257, 11.727], [6.03, 10.327, 8.411], [4.247, 4.987, 6.243], [9.398, 7.034, 12.038], [10.263, 1.562, 8.494], [2.168, 8.617, 10.077], [8.074, 7.434, 7.414], [4.642, 2.486, 5.988], [9.298, 1.867, 5.721], [9.106, 3.44, 5.284], [2.026, 0.395, 16.142], [2.879, 0.58, 5.896], [6.033, 1.23, 11.038], [1.134, 3.95, 13.876], [4.71, 0.629, 7.87], [7.489, 8.835, 5.3], [2.362, 0.603, 12.863], [4.408, 0.924, 6.28], [3.04, 7.41, 10.7], [1.104, 1.495, 12.388], [7.22, 0.104, 7.357], [5.757, 7.214, 15.392], [5.75, 8.758, 8.173], [9.016, 5.047, 7.395], [2.831, 7.26, 6.339], [1.584, 2.418, 11.163], [2.937, 9.959, 10.618], [1.318, 0.357, 6.276], [1.547, 7.996, 7.066], [1.517, 3.461, 9.842], [4.283, 6.025, 12.922], [1.25, 4.918, 10.47], [7.268, 7.373, 5.981], [4.265, 6.544, 6.663], [6.464, 0.24, 9.862], [5.257, 3.793, 6.674], [1.049, 0.831, 7.813], [9.657, 8.01, 10.746], [5.643, 7.14, 6.02], [7.098, 10.354, 5.745], [3.602, 2.34, 17.818], [5.608, 8.16, 10.555], [0.276, 7.023, 7.349], [8.93, 0.429, 11.147], [6.418, 7.689, 13.921], [0.227, 3.004, 9.03], [8.124, 0.929, 5.083], [-0.097, 6.27, 13.018], [0.175, 10.399, 17.758], [0.364, 2.007, 23.108], [0.365, 7.262, 23.107], [5.617, 3.16, 23.53], [9.66, 5.393, 17.436], [6.76, 1.596, 14.868], [9.118, 8.412, 23.531], [9.116, 9.847, 22.003], [0.449, 1.18, 19.418], [4.049, 10.31, 17.677], [2.11, 8.409, 23.533], [7.364, 7.263, 23.112], [7.364, 0.758, 21.522], [3.864, 0.758, 21.52], [2.115, 4.596, 22.01], [5.615, 8.411, 23.539], [9.115, 5.969, 23.48], [8.929, 2.172, 15.891], [3.554, 7.919, 18.616], [9.456, 8.055, 16.61], [7.454, 5.803, 19.405], [2.135, 9.073, 17.637], [5.545, 8.717, 17.848], [1.695, 7.941, 16.159], [7.368, 3.484, 21.715], [3.865, 6.009, 21.525], [0.368, 6.0, 21.527], [7.014, 7.685, 16.341], [0.366, 3.475, 21.718], [3.864, 7.26, 23.111], [5.612, 0.72, 23.477], [2.114, 9.845, 22.002], [7.334, 4.323, 17.935], [0.365, 8.724, 21.708], [2.117, 5.967, 23.481], [5.616, 4.6, 22.006], [5.588, 4.769, 19.876], [3.728, 0.988, 19.457], [5.048, 0.61, 14.788], [5.614, 9.848, 22.007], [9.118, 4.598, 22.009], [7.29, 0.724, 19.436], [5.558, 10.011, 19.851], [6.139, 2.17, 16.679], [5.508, 3.469, 18.064], [9.149, 10.213, 19.952], [2.113, 3.157, 23.538], [2.085, 2.154, 19.808], [3.865, 3.483, 21.721], [4.638, 8.137, 16.128], [5.677, 2.033, 19.436], [3.914, 6.119, 19.363], [2.129, 5.204, 19.961], [9.114, 0.717, 23.475], [3.866, 8.731, 21.722], [0.364, 0.75, 21.523], [1.581, 5.691, 17.664], [8.842, 7.237, 19.451], [7.364, 6.01, 21.527], [10.069, 9.814, 14.753], [9.32, 8.843, 18.393], [9.115, 3.159, 23.535], [5.613, 5.969, 23.48], [7.538, 10.289, 14.808], [7.365, 2.014, 23.104], [0.304, 6.012, 19.329], [7.364, 8.731, 21.72], [2.113, 0.715, 23.474], [3.864, 2.01, 23.106], [8.461, 8.594, 14.909], [0.684, 7.933, 18.756], [3.473, 3.233, 15.505], [10.164, 0.808, 12.168], [8.917, 2.013, 18.925], [9.22, 4.725, 19.903], [0.363, 6.511, 16.148], [5.136, 7.702, 12.325], [7.405, 9.783, 18.022], [5.383, 5.635, 15.396], [4.527, 4.38, 14.074], [5.927, 7.08, 18.935], [1.117, 4.583, 15.398], [0.638, 2.676, 17.522], [4.022, 4.847, 17.807], [2.686, 5.688, 11.568], [0.659, 8.608, 10.701], [2.292, 3.901, 17.093], [3.812, 8.948, 12.999], [2.08, 10.161, 19.666], [9.768, 6.769, 14.471], [9.144, 3.432, 17.49], [2.606, 4.155, 13.177], [3.819, 1.226, 16.079], [8.705, 9.305, 11.134], [0.09, 0.876, 15.772], [5.992, 3.135, 13.801]]}, "run_times": ["melt and quench of 2 cells with the learned potential PET-MAD, 64 runs (168 atoms): 2,210 to 6,397 s each on 4 vCPUs (AMD EPYC, Intel Xeon).", "r²SCAN relaxation, 126 runs (168 atoms): 108 to 1,826 s each on 16 vCPUs (AMD EPYC, Intel Xeon).", "HSE06 single point, 4 runs (168 atoms): 455 to 894 s each on 16 vCPUs (AMD EPYC, Intel Xeon)."]}